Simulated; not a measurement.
{"material": "amorphous Si₆₂B₃₈ oxide", "nominal_atomic_percent": {"B": 13.52, "O": 64.41, "Si": 22.06}, "how_its_cells_were_made": "The learned potential PET-MAD-S 1.6 cooled 6 melts of about 103 atoms (starting temperature 4300 to 4500 K) at 120 K/ps, with its pressure corrected to DFT's, to 45% of their starting temperature, and then to 300 K in a few ps. VASP, in r²SCAN+rVV10 without spin, then relaxed each glass's atoms and volume at 0 K. Springs kept the hot anions from pairing. So fast a quench leaves more disorder than a real glass has, and the composition may really crystallise or unmix.", "cell": "Number 1 of 6. One cell's values scatter about the glass's.", "atoms_in_the_cell": {"B": 14, "O": 65, "Si": 22}, "structure": {"method": "A learned potential's quench, last relaxed in r²SCAN+rVV10 by our DFT code.", "cubic_cell_side_angstrom": 11.14, "positions_angstrom": {"B": [[8.46, 8.56, 10.49], [5.73, 4.23, 0.34], [3.9, 10.91, 4.47], [6.61, 7.3, 4.13], [3.04, 2.44, 9.05], [9.87, 4.07, 1.67], [9.42, 0.3, 1.12], [2.57, 1.5, 1.46], [7.01, 2.37, 8.34], [4.87, 9.48, 2.65], [1.18, 7.47, 0.53], [6.26, 5.16, 2.79], [0.18, 8.71, 7.19], [4.12, 2.21, 4.6]], "O": [[3.54, 3.39, 4.2], [6.15, 10.11, 6.29], [9.11, 3.4, 2.58], [2.2, 7.04, 1.33], [3.75, 9.89, 5.37], [7.92, 7.43, 4.48], [8.94, 7.48, 2.04], [3.76, 9.87, 10.7], [3.97, 8.47, 2.56], [6.09, 0.32, 0.4], [3.43, 1.04, 4.74], [1.63, 7.95, 3.7], [8.05, 2.13, 4.5], [5.9, 4.83, 1.53], [0.12, 6.01, 5.98], [0.47, 4.94, 8.24], [1.81, 1.07, 2.51], [4.51, 8.08, 7.07], [2.63, 9.88, 8.65], [5.6, 2.87, 0.17], [6.33, 1.9, 2.49], [0.91, 8.8, 6.04], [6.23, 6.48, 3.12], [10.09, 5.94, 3.69], [1.22, 4.58, 4.09], [5.32, 10.55, 8.69], [7.29, 9.15, 10.86], [9.25, 1.31, 0.2], [6.62, 4.25, 3.74], [6.31, 3.52, 8.17], [3.59, 1.22, 9.34], [9.3, 5.05, 0.91], [1.42, 8.44, 10.73], [10.46, 3.05, 9.71], [10.22, 8.52, 4.16], [3.91, 1.35, 1.48], [2.58, 4.18, 1.88], [0.34, 7.61, 8.0], [10.65, 0.08, 1.67], [9.49, 9.32, 9.97], [8.0, 2.33, 9.28], [9.97, 0.59, 8.93], [3.81, 3.56, 9.03], [11.09, 6.94, 0.68], [8.37, 10.67, 1.53], [4.59, 10.65, 3.32], [7.92, 10.2, 8.16], [3.36, 6.01, 3.49], [10.41, 9.67, 7.48], [6.7, 1.31, 7.53], [5.65, 8.07, 4.73], [3.42, 7.43, 9.37], [0.03, 3.68, 1.57], [0.8, 10.43, 3.93], [1.94, 2.17, 0.44], [1.37, 4.48, 10.59], [10.61, 1.53, 3.83], [2.5, 6.3, 7.17], [10.09, 3.75, 5.07], [5.63, 4.98, 10.35], [6.09, 9.38, 2.04], [5.45, 2.2, 4.91], [4.9, 5.69, 7.98], [1.71, 2.57, 8.75], [8.67, 7.22, 10.65]], "Si": [[6.63, 2.63, 3.89], [9.51, 6.65, 0.76], [9.45, 10.23, 8.63], [5.02, 9.01, 5.88], [6.53, 10.85, 7.67], [1.46, 3.68, 0.84], [2.83, 7.39, 2.79], [5.18, 4.4, 8.9], [0.61, 8.94, 4.47], [3.86, 10.79, 9.31], [2.69, 4.54, 3.45], [5.47, 1.6, 1.16], [6.94, 10.17, 0.92], [9.28, 7.35, 3.61], [9.43, 1.82, 9.82], [9.49, 2.68, 4.0], [0.9, 6.21, 7.37], [3.83, 6.88, 7.89], [2.75, 8.81, 9.91], [0.72, 3.74, 9.28], [10.97, 5.06, 4.73], [0.37, 0.5, 2.97]]}}, "density": {"method": "The volume that VASP's r²SCAN+rVV10 gave after the learned potential's quench.", "known_error": "It was 4% from the measured density (root mean square) in 45 oxide glasses and dense films.", "g_per_cm3": 2.17}, "thermal_conductivity": {"method": "Calculated by the harmonic theory of Allen and Feldman, in r²SCAN+rVV10 without spin, by our plane-wave PAW DFT code. That relaxed the cell's atoms again at its volume, to 0.003 eV/Å, and found its force constants by perturbation theory, at 500 eV and Γ. They were interpolated to 4×4×4 wavevectors, with the long-ranged forces of the Born charges. A mode's diffusivity sums its couplings to the others by the heat flux, and we gave that sum's delta function a Gaussian's standard deviation of 1.6 meV, which is four spacings of the lower half of the modes. The modes have Bose–Einstein statistics, and the structure is frozen at every temperature. Anharmonicity, the long free paths of sound waves, any electrons' heat and a film's interfaces are left out.", "known_error": "It usually reads low, and it failed its check on films. For about 55 bulk oxide glasses at room temperature, it gave a median 0.8 of the measured value, and 0.65 to 1.1 for eight in ten. About a quarter of those were measured as diffusivities, which we multiplied by our own heat capacities. For 19 oxide and nitride films the median was 0.8 too, but that range was 0.5 to 1.6, and it predicted the changes between one laboratory's films no better than assuming none. In–Zn and In–Ga–Zn oxides read 0.45 to 0.75, and no oxide of Hf or Zr could be checked. Other temperatures are nearly unchecked, and the cold values can be much lower still, as Si₃N₄'s was at 100 K.", "at_300_k_w_per_m_k": 0.887, "along_x_y_and_z_at_300_k_w_per_m_k": [0.947, 1.11, 0.603], "by_temperature_w_per_m_k": {"100 K": 0.456, "150 K": 0.62, "200 K": 0.736, "250 K": 0.821, "300 K": 0.887, "400 K": 0.98, "500 K": 1.04, "600 K": 1.09}}, "dielectric_response": {"method": "Perturbation theory in r²SCAN+rVV10 by our DFT code, on a shifted 2×2×2 mesh, with the ions' part from the harmonic modes at Γ. One soft mode can dominate that part in a cell.", "known_error": "These weren't themselves checked against measurements. In 356 oxide cells both constants were a median 2% above those of a method in VASP, whose static constant erred by about 25% against measured oxides. That one was 1.6 to 1.8 times too high for five of nine films with much La or Zr, and only 0.4 to 0.6 of the four highest measured constants, those of Nb₂O₅, SrTa₂O₆, LaLuO₃ and a bismuth borate.", "electronic_dielectric_constant": 2.19, "static_dielectric_constant": 3.79, "mean_born_charges_e": {"B": 2.29, "O": -1.6, "Si": 3.27}}, "run_times": ["r²SCAN+rVV10 relaxation, perturbation theory with a field and Allen–Feldman sums in our DFT code (101 atoms): 451 s on 16 vCPUs (AMD EPYC)."]}